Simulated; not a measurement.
{"material": "P-3m1 PtTe₂(0001) on Cmcm Nb₂B₃(111)", "family": "joints between two conductors", "design": {"substrate": "Nb2B3", "film": "PtTe2", "fit": 1}, "method": "One abrupt interface between two stoichiometric slabs in vacuum, at 0 K, with the film strained to the substrate. Indices are on the axes of each space group's standard setting. Each crystal was relaxed beforehand in r²SCAN+rVV10 in VASP. The learned potential PET-MAD ranked its faces and endings, and with D3 chose the arrangement, and but for magnetic metals and some other magnets set the film's thinning and inner displacements and each slab's far face, which DFT holds as they are. r²SCAN+rVV10 in our DFT code (PAW, 480 eV, dipole correction) relaxed up to 6 Å on each side of the interface, and the same atoms of each slab alone, for up to three pairs of endings. The values are those of the pair with the highest work of separation less the cost of its two cuts, which is the potential's less what the bare slabs gain in DFT.", "check_against_measurements": {"summary": "The works were compared with published values for 30 pairs. The 6 pairs of solid elements, whose values rest on estimated surface energies, were 0.27 J/m² off (root mean square), but the 24 of a metal on a carbide, nitride or boride, mostly measured as liquid drops and then raised by 28% (the median by which the solid metals' calculated surface energies exceed their liquids' measured surface tensions), were 1.3 J/m² too high on average, and their differences hardly beat predicting none (1.15 against 1.26 J/m²). The work functions of 41 faces, nearly all of elements, were 0.31 eV off, and 0.11 eV too low on average. Works between other compounds, and the distance, are unchecked. About a fifth of the library was added after this comparison: most of its magnets, ordered alloys and semimetals, every crystal of over 24 atoms, and those with Pr, Nd or a noble gas.", "properties": {"work of separation": {"bar": "missed, with an error in a change of 1.18 J/m², against a bar of 0.45 and 1.44 for predicting no change", "least_change_taken_as_resolved": "1.45 J/m²"}, "contact potential": {"bar": "missed, with an error in a change of 0.41 eV, against a bar of 0.30 and 0.82 for predicting no change", "least_change_taken_as_resolved": "0.45 eV"}}}, "warnings": ["Nothing tests how far the two crystals would react in time, or whether this interface could be grown. Other faces, endings or oxygen contents can give very different values."], "substrate": {"formula": "Nb2B3", "space_group": "Cmcm", "lattice_lengths_A": [3.302, 19.476, 3.123], "face": "(111)", "cells_in_the_ending": 1, "outer_planes_before_relaxing": "Nb₂B, B at 0.4 Å, NbB₂ at 0.9 Å, NbB₂ at 1.7 Å", "on_the_relaxed_bare_face": "each element's outermost atom lies at a depth of 0.0 Å for B and 0.1 Å for Nb", "bare_work_function_eV": 4.33}, "film": {"formula": "PtTe2", "space_group": "P-3m1", "lattice_lengths_A": [4.042, 4.042, 5.304], "face": "(0001)", "cells_in_the_ending": 1, "outer_planes_before_relaxing": "Te, Pt at 1.4 Å, Te at 2.7 Å", "on_the_relaxed_bare_face": "each element's outermost atom lies at a depth of 0.0 Å for Te and 1.4 Å for Pt", "note": "The lattice lengths are the unstrained crystal's, and the bare levels the strained film's.", "bare_work_function_eV": 4.46}, "fit": "10 cells of PtTe₂(0001) on 3 of Nb₂B₃(111), with [14-50] along [11-2], in 133.7 Å² and 270 atoms; the film is strained by −2.5% and −3.2% in the plane and +5.0% along its normal", "values": {"work_of_separation_J_per_m2": 1.23, "shortest_distance_across_A": 2.3, "contact_potential_eV": 0.13}, "standard_errors": {}, "definitions": {"work_of_separation_J_per_m2": "The energy to part the interface into two relaxed slabs, with the film still strained.", "shortest_distance_across_A": "The shortest distance between an atom of the substrate and one of the film.", "contact_potential_eV": "The film's work function less the substrate's, on the bare faces that join."}, "search": ["the learned potential PET-MAD, with D3's dispersion, relaxed 48 placings of 3 pairs of endings, and has a work of separation of 1.42 J/m² for this one", "Nb₂B₃ ends, before relaxing and in one cell of its face, in Nb₂B, B at 0.4 Å, NbB₂ at 0.9 Å, NbB₂ at 1.7 Å", "PtTe₂ ends, before relaxing and in one cell of its face, in Te, Pt at 1.4 Å, Te at 2.7 Å"], "other_endings": ["in the same DFT with Nb₂B₃ ending in NbB₂, Nb₂B at 0.8 Å, B at 1.0 Å, NbB₂ at 1.5 Å, which ranks 0.08 J/m² behind: contact potential +0.18 eV and work of separation 1.14 J/m², with a bare work function of 4.27 eV for Nb₂B₃ and Te–B nearest across (its joined cell's furthest atom, of Te, moved 0.76 Å)", "in the same DFT with Nb₂B₃ ending in NbB₂, NbB₂ at 0.9 Å, Nb₂B at 1.6 Å, B at 1.8 Å, which ranks 0.32 J/m² behind: contact potential +0.17 eV and work of separation 0.90 J/m², with a bare work function of 4.29 eV for Nb₂B₃ and Te–B nearest across (its joined cell's furthest atom, of Te, moved 0.47 Å)"], "bonding": "shortest distance across 2.30 Å (Te–B, the film's atom first); contacts within 1.17 times their covalent radii and 0.7 Å of both atoms' shortest: Te–B 1.5 per nm² at 2.30–2.53 Å, Te–Nb 9.0 per nm² at 2.68–3.38 Å, Pt–Nb 0.7 per nm² at 3.37 Å", "structure": {"cell_A": [[3.346, 9.804, 0.0], [-13.635, 0.0, 0.0], [0.0, 0.0, 43.2]], "symbols": "B Nb B B Nb B B Nb Nb B B Nb B B Nb B B Nb Nb B B Nb B B Nb B B Nb Nb B B Nb B B Nb B B Nb Nb B B Nb B B Nb B B Nb Nb B B Nb B B Nb B B Nb Nb B B Nb B B Nb B B Nb Nb B B Nb B B Nb B B Nb Nb B B Nb B B Nb B B Nb Nb B B Nb B B Nb B B Nb Nb B B Nb B B Nb B B Nb Nb B B Nb B B Nb B B Nb Nb B B Nb B B Nb B B Nb Nb B B Nb B B Nb B B Nb Nb B B Nb B B Nb B B Nb Nb B B Nb B B Nb B B Nb Nb B B Nb B B Nb B B Nb Nb B B Nb B B Nb B B Nb Nb B Te Pt Te Te Pt Te Te Pt Te Te Pt Te Te Pt Te Te Pt Te Te Pt Te Te Pt Te Te Pt Te Te Pt Te Te Pt Te Te Pt Te Te Pt Te Te Pt Te Te Pt Te Te Pt Te Te Pt Te Te Pt Te Te Pt Te Te Pt Te Te Pt Te Te Pt Te Te Pt Te Te Pt Te Te Pt Te Te Pt Te Te Pt Te Te Pt Te Te Pt Te Te Pt Te", "substrate_atoms": 180, "positions_from_the_learned_potential_A": [[-7.01, 2.12, 7.02], [-9.33, 2.94, 7.2], [-7.01, 3.8, 7.23], [-9.29, 9.09, 7.82], [-5.86, 0.22, 7.95], [-8.13, 1.0, 7.72], [-8.12, 4.74, 8.23], [-5.84, 5.41, 8.47], [-8.12, 7.28, 8.68], [-5.86, 8.0, 8.61], [-9.18, 1.83, 9.2], [-6.93, 2.7, 9.34], [-9.19, 3.63, 9.39], [-6.92, 8.8, 9.98], [-9.2, 9.72, 10.11], [-5.73, 0.8, 10.21], [-5.73, 4.45, 10.6], [-7.99, 5.18, 10.69], [-5.71, 7.0, 10.89], [-7.99, 7.73, 10.98], [-6.8, 1.56, 11.44], [-9.07, 2.45, 11.54], [-6.8, 3.36, 11.64], [-9.06, 8.55, 12.24], [-6.79, 9.45, 12.34], [-7.86, 0.54, 12.45], [-7.86, 4.18, 12.87], [-5.59, 4.9, 12.96], [-7.86, 6.74, 13.17], [-5.59, 7.46, 13.25], [-8.93, 1.3, 13.68], [-6.66, 2.19, 13.78], [-8.93, 3.09, 13.89], [-6.66, 8.29, 14.49], [-8.92, 9.2, 14.6], [-5.45, 0.27, 14.71], [-5.45, 3.9, 15.12], [-7.72, 4.64, 15.21], [-5.44, 6.48, 15.42], [-7.72, 7.22, 15.5], [-6.52, 1.04, 15.95], [-8.79, 1.91, 16.06], [-6.52, 2.82, 16.16], [-8.79, 8.04, 16.75], [-6.51, 8.93, 16.84], [-7.6, 0.01, 16.97], [-7.6, 3.64, 17.39], [-5.32, 4.41, 17.45], [-7.59, 6.2, 17.64], [-9.87, 6.96, 17.74], [-8.66, 0.79, 18.35], [-6.39, 1.65, 18.24], [-8.66, 2.55, 18.51], [-6.4, 7.81, 19.1], [-8.68, 8.67, 19.04], [-6.42, 9.54, 19.16], [-5.22, 3.42, 19.53], [-7.47, 4.15, 19.7], [-9.74, 5.9, 19.83], [-7.5, 6.67, 19.94], [-2.46, 2.12, 7.02], [-4.78, 2.94, 7.2], [-2.47, 3.8, 7.23], [-4.74, 9.09, 7.82], [-1.32, 0.22, 7.95], [-3.59, 1.0, 7.72], [-3.57, 4.74, 8.23], [-1.3, 5.41, 8.47], [-3.57, 7.28, 8.68], [-1.31, 8.0, 8.61], [-4.64, 1.83, 9.2], [-2.38, 2.7, 9.34], [-4.64, 3.63, 9.39], [-2.38, 8.8, 9.98], [-4.66, 9.72, 10.11], [-1.18, 0.8, 10.21], [-1.18, 4.45, 10.6], [-3.44, 5.18, 10.69], [-1.17, 7.0, 10.89], [-3.45, 7.73, 10.98], [-2.25, 1.56, 11.44], [-4.52, 2.45, 11.54], [-2.25, 3.36, 11.64], [-4.52, 8.55, 12.24], [-2.24, 9.45, 12.34], [-3.31, 0.54, 12.45], [-3.31, 4.18, 12.87], [-1.04, 4.9, 12.96], [-3.31, 6.74, 13.17], [-1.04, 7.46, 13.25], [-4.39, 1.3, 13.68], [-2.11, 2.19, 13.78], [-4.39, 3.09, 13.89], [-2.11, 8.29, 14.49], [-4.38, 9.2, 14.6], [-0.91, 0.28, 14.7], [-0.91, 3.89, 15.13], [-3.17, 4.64, 15.21], [-0.91, 6.47, 15.42], [-3.18, 7.21, 15.51], [-1.98, 1.04, 15.95], [-4.25, 1.91, 16.05], [-1.97, 2.82, 16.16], [-4.25, 8.03, 16.77], [-1.97, 8.92, 16.84], [-3.06, 0.01, 16.96], [-3.06, 3.63, 17.39], [-0.78, 4.4, 17.46], [-3.05, 6.18, 17.68], [-5.32, 6.95, 17.78], [-4.12, 0.77, 18.31], [-1.85, 1.64, 18.27], [-4.14, 2.53, 18.48], [-1.83, 7.8, 19.11], [-4.1, 8.68, 19.05], [-1.85, 9.53, 19.14], [-0.67, 3.45, 19.54], [-2.96, 4.04, 19.72], [-5.23, 5.95, 19.95], [-2.95, 6.71, 19.88], [-11.55, 2.12, 7.02], [-0.24, 2.94, 7.2], [-11.56, 3.8, 7.23], [-0.2, 9.09, 7.82], [-10.41, 0.22, 7.95], [-12.68, 1.0, 7.72], [0.97, 4.74, 8.23], [-10.39, 5.41, 8.47], [0.97, 7.28, 8.68], [-10.4, 8.0, 8.61], [-0.09, 1.83, 9.2], [-11.47, 2.7, 9.34], [-0.1, 3.63, 9.39], [2.17, 8.8, 9.98], [-0.11, 9.72, 10.11], [-10.27, 0.8, 10.21], [-10.27, 4.45, 10.6], [1.1, 5.18, 10.69], [-10.26, 7.0, 10.89], [1.1, 7.73, 10.98], [-11.34, 1.56, 11.44], [0.02, 2.45, 11.54], [-11.34, 3.36, 11.64], [0.03, 8.55, 12.24], [2.3, 9.45, 12.34], [-12.4, 0.54, 12.45], [1.23, 4.18, 12.87], [-10.13, 4.9, 12.96], [1.23, 6.74, 13.17], [-10.13, 7.46, 13.25], [0.16, 1.3, 13.68], [-11.2, 2.19, 13.78], [0.16, 3.09, 13.89], [2.43, 8.29, 14.49], [0.17, 9.2, 14.6], [-9.99, 0.28, 14.71], [-10.0, 3.89, 15.11], [1.37, 4.64, 15.2], [-9.99, 6.48, 15.41], [1.36, 7.21, 15.5], [-11.06, 1.04, 15.95], [0.29, 1.91, 16.05], [-11.07, 2.82, 16.15], [0.29, 8.03, 16.75], [2.57, 8.93, 16.83], [-12.15, 0.02, 16.97], [-12.15, 3.63, 17.36], [-9.86, 4.4, 17.42], [1.49, 6.19, 17.64], [-0.78, 6.93, 17.79], [-13.22, 0.78, 18.32], [-10.93, 1.65, 18.25], [0.42, 2.54, 18.51], [-10.94, 7.78, 19.09], [0.43, 8.65, 19.02], [2.65, 9.53, 19.14], [-9.75, 3.45, 19.54], [-12.01, 4.15, 19.63], [-0.68, 5.91, 20.0], [1.67, 6.58, 19.91], [-1.81, 3.64, 36.18], [-0.68, 5.61, 34.73], [-2.95, 5.61, 33.31], [-1.79, 3.67, 30.54], [-0.67, 5.64, 29.11], [-2.94, 5.64, 27.69], [-1.74, 3.72, 24.79], [-0.57, 5.74, 23.35], [-2.97, 5.75, 21.96], [1.56, 9.52, 36.18], [-0.66, 1.68, 34.73], [-2.93, 1.69, 33.31], [1.58, 9.55, 30.54], [-0.64, 1.72, 29.11], [-2.91, 1.72, 27.69], [1.46, 9.68, 24.73], [-0.65, 1.74, 23.29], [-2.89, 1.86, 21.78], [-5.2, 1.68, 36.18], [-4.08, 3.65, 34.73], [-6.35, 3.65, 33.31], [-5.19, 1.71, 30.54], [-4.07, 3.68, 29.11], [-6.34, 3.68, 27.69], [-5.22, 1.68, 24.95], [-4.03, 3.65, 23.51], [-6.39, 3.77, 22.22], [-8.62, 3.64, 36.18], [-7.5, 5.61, 34.73], [-9.77, 5.61, 33.31], [-8.61, 3.67, 30.54], [-7.49, 5.64, 29.11], [-9.76, 5.64, 27.69], [-8.57, 3.6, 25.18], [-7.44, 5.63, 23.86], [-9.67, 5.61, 22.47], [1.59, 5.6, 36.18], [-10.92, 7.57, 34.73], [0.44, 7.57, 33.31], [1.6, 5.63, 30.54], [-10.91, 7.6, 29.11], [0.46, 7.6, 27.69], [1.6, 5.72, 25.01], [-10.89, 7.66, 23.55], [0.56, 7.77, 21.8], [-1.83, 7.56, 36.18], [-0.71, 9.53, 34.73], [-2.98, 9.53, 33.31], [-1.82, 7.59, 30.54], [-0.69, 9.56, 29.11], [-2.97, 9.56, 27.69], [-1.69, 7.7, 24.83], [-0.8, 9.68, 23.26], [-3.2, 9.6, 21.97], [-5.25, 9.52, 36.18], [-7.47, 1.68, 34.73], [-9.74, 1.69, 33.31], [-5.24, 9.55, 30.54], [-7.46, 1.72, 29.11], [-9.73, 1.72, 27.69], [-5.3, 9.54, 25.01], [-7.54, 1.71, 23.59], [-9.77, 1.79, 22.1], [-12.02, 1.68, 36.18], [-10.9, 3.65, 34.73], [0.47, 3.65, 33.31], [-12.01, 1.71, 30.54], [-10.88, 3.68, 29.11], [0.48, 3.68, 27.69], [-12.11, 1.67, 24.9], [-10.88, 3.67, 23.71], [0.58, 3.72, 22.07], [-5.23, 5.6, 36.18], [-4.1, 7.57, 34.73], [-6.37, 7.57, 33.31], [-5.22, 5.63, 30.54], [-4.09, 7.6, 29.11], [-6.36, 7.6, 27.69], [-5.09, 5.61, 25.09], [-4.08, 7.64, 23.64], [-6.34, 7.42, 22.22], [-8.65, 7.56, 36.18], [-7.52, 9.53, 34.73], [-9.8, 9.53, 33.31], [-8.64, 7.59, 30.54], [-7.51, 9.56, 29.11], [-9.78, 9.56, 27.69], [-8.67, 7.68, 25.1], [-7.52, 9.56, 23.52], [-9.66, 9.48, 21.92]], "relaxed_positions_A": [[-7.01, 2.12, 7.02], [-9.33, 2.94, 7.2], [-7.01, 3.8, 7.23], [-9.29, 9.09, 7.82], [-5.86, 0.22, 7.95], [-8.13, 1.0, 7.72], [-8.12, 4.74, 8.23], [-5.84, 5.41, 8.47], [-8.12, 7.28, 8.68], [-5.86, 8.0, 8.61], [-9.18, 1.83, 9.2], [-6.93, 2.7, 9.34], [-9.19, 3.63, 9.39], [-6.92, 8.8, 9.98], [-9.2, 9.72, 10.11], [-5.73, 0.8, 10.21], [-5.73, 4.45, 10.6], [-7.99, 5.18, 10.69], [-5.71, 7.0, 10.89], [-7.99, 7.73, 10.98], [-6.8, 1.56, 11.44], [-9.07, 2.45, 11.54], [-6.8, 3.36, 11.64], [-9.06, 8.55, 12.24], [-6.79, 9.45, 12.34], [-7.86, 0.54, 12.45], [-7.86, 4.18, 12.87], [-5.59, 4.9, 12.96], [-7.86, 6.74, 13.17], [-5.59, 7.46, 13.25], [-8.93, 1.3, 13.68], [-6.66, 2.19, 13.78], [-8.93, 3.09, 13.89], [-6.66, 8.29, 14.49], [-8.93, 9.2, 14.59], [-5.47, 0.28, 14.7], [-5.46, 3.91, 15.12], [-7.73, 4.64, 15.2], [-5.45, 6.47, 15.42], [-7.74, 7.2, 15.5], [-6.53, 1.03, 15.96], [-8.8, 1.92, 16.05], [-6.54, 2.82, 16.16], [-8.81, 8.03, 16.75], [-6.53, 8.92, 16.83], [-7.63, 0.01, 16.98], [-7.62, 3.64, 17.38], [-5.34, 4.41, 17.44], [-7.61, 6.19, 17.64], [-9.9, 6.95, 17.73], [-8.68, 0.78, 18.35], [-6.4, 1.67, 18.27], [-8.68, 2.55, 18.51], [-6.42, 7.81, 19.1], [-8.72, 8.64, 19.05], [-6.45, 9.54, 19.16], [-5.25, 3.43, 19.53], [-7.5, 4.14, 19.73], [-9.77, 5.89, 19.82], [-7.53, 6.64, 19.92], [-2.46, 2.12, 7.02], [-4.78, 2.94, 7.2], [-2.47, 3.8, 7.23], [-4.74, 9.09, 7.82], [-1.32, 0.22, 7.95], [-3.59, 1.0, 7.72], [-3.57, 4.74, 8.23], [-1.3, 5.41, 8.47], [-3.57, 7.28, 8.68], [-1.31, 8.0, 8.61], [-4.64, 1.83, 9.2], [-2.38, 2.7, 9.34], [-4.64, 3.63, 9.39], [-2.38, 8.8, 9.98], [-4.66, 9.72, 10.11], [-1.18, 0.8, 10.21], [-1.18, 4.45, 10.6], [-3.44, 5.18, 10.69], [-1.17, 7.0, 10.89], [-3.45, 7.73, 10.98], [-2.25, 1.56, 11.44], [-4.52, 2.45, 11.54], [-2.25, 3.36, 11.64], [-4.52, 8.55, 12.24], [-2.24, 9.45, 12.34], [-3.31, 0.54, 12.45], [-3.31, 4.18, 12.87], [-1.04, 4.9, 12.96], [-3.31, 6.74, 13.17], [-1.04, 7.46, 13.25], [-4.39, 1.3, 13.68], [-2.11, 2.19, 13.78], [-4.39, 3.09, 13.89], [-2.11, 8.29, 14.49], [-4.38, 9.2, 14.6], [-0.92, 0.28, 14.7], [-0.92, 3.91, 15.12], [-3.18, 4.64, 15.2], [-0.92, 6.47, 15.42], [-3.2, 7.2, 15.5], [-1.99, 1.03, 15.95], [-4.26, 1.92, 16.05], [-1.99, 2.82, 16.16], [-4.27, 8.03, 16.76], [-1.99, 8.91, 16.83], [-3.09, 0.01, 16.96], [-3.08, 3.64, 17.38], [-0.8, 4.41, 17.45], [-3.07, 6.19, 17.68], [-5.35, 6.95, 17.78], [-4.13, 0.77, 18.33], [-1.86, 1.66, 18.27], [-4.15, 2.53, 18.48], [-1.86, 7.81, 19.12], [-4.14, 8.67, 19.06], [-1.87, 9.54, 19.14], [-0.7, 3.45, 19.52], [-2.97, 4.06, 19.71], [-5.26, 5.93, 19.94], [-2.99, 6.73, 19.92], [-11.55, 2.12, 7.02], [-0.24, 2.94, 7.2], [-11.56, 3.8, 7.23], [-0.2, 9.09, 7.82], [-10.41, 0.22, 7.95], [-12.68, 1.0, 7.72], [0.97, 4.74, 8.23], [-10.39, 5.41, 8.47], [0.97, 7.28, 8.68], [-10.4, 8.0, 8.61], [-0.09, 1.83, 9.2], [-11.47, 2.7, 9.34], [-0.1, 3.63, 9.39], [2.17, 8.8, 9.98], [-0.11, 9.72, 10.11], [-10.27, 0.8, 10.21], [-10.27, 4.45, 10.6], [1.1, 5.18, 10.69], [-10.26, 7.0, 10.89], [1.1, 7.73, 10.98], [-11.34, 1.56, 11.44], [0.02, 2.45, 11.54], [-11.34, 3.36, 11.64], [0.03, 8.55, 12.24], [2.3, 9.45, 12.34], [-12.4, 0.54, 12.45], [1.23, 4.18, 12.87], [-10.13, 4.9, 12.96], [1.23, 6.74, 13.17], [-10.13, 7.46, 13.25], [0.16, 1.3, 13.68], [-11.2, 2.19, 13.78], [0.16, 3.09, 13.89], [2.43, 8.29, 14.49], [0.16, 9.2, 14.59], [-10.01, 0.28, 14.71], [-10.0, 3.9, 15.11], [1.37, 4.64, 15.19], [-10.0, 6.46, 15.4], [1.35, 7.21, 15.49], [-11.08, 1.03, 15.95], [0.28, 1.92, 16.05], [-11.09, 2.82, 16.15], [0.27, 8.03, 16.76], [2.55, 8.92, 16.82], [-12.18, 0.01, 16.97], [-12.17, 3.64, 17.36], [-9.88, 4.4, 17.41], [1.46, 6.19, 17.64], [-0.81, 6.93, 17.8], [-13.23, 0.77, 18.32], [-10.95, 1.67, 18.27], [0.41, 2.53, 18.5], [-10.95, 7.78, 19.1], [0.4, 8.63, 19.04], [2.64, 9.52, 19.13], [-9.8, 3.45, 19.54], [-12.04, 4.15, 19.64], [-0.72, 5.91, 20.02], [1.62, 6.58, 19.9], [-1.8, 3.66, 36.23], [-0.68, 5.62, 34.79], [-2.95, 5.63, 33.36], [-1.79, 3.69, 30.59], [-0.67, 5.65, 29.16], [-2.94, 5.66, 27.74], [-1.74, 3.78, 24.84], [-0.56, 5.75, 23.39], [-3.03, 5.72, 21.99], [1.57, 9.54, 36.23], [-0.65, 1.7, 34.79], [-2.92, 1.71, 33.36], [1.58, 9.57, 30.59], [-0.64, 1.73, 29.16], [-2.91, 1.73, 27.74], [1.49, 9.71, 24.75], [-0.65, 1.81, 23.37], [-2.94, 1.96, 21.91], [-5.2, 1.69, 36.23], [-4.07, 3.66, 34.79], [-6.34, 3.67, 33.36], [-5.19, 1.73, 30.59], [-4.06, 3.69, 29.16], [-6.33, 3.7, 27.74], [-5.21, 1.65, 25.06], [-4.05, 3.68, 23.68], [-6.39, 3.8, 22.31], [-8.62, 3.66, 36.23], [-7.49, 5.62, 34.79], [-9.77, 5.63, 33.36], [-8.61, 3.69, 30.59], [-7.48, 5.65, 29.16], [-9.75, 5.66, 27.74], [-8.55, 3.63, 25.24], [-7.44, 5.67, 23.91], [-9.65, 5.63, 22.49], [1.59, 5.62, 36.23], [-10.92, 7.58, 34.79], [0.45, 7.59, 33.36], [1.61, 5.65, 30.59], [-10.9, 7.61, 29.16], [0.46, 7.62, 27.74], [1.62, 5.76, 25.03], [-10.87, 7.69, 23.56], [0.55, 7.83, 21.83], [-1.83, 7.58, 36.23], [-0.7, 9.54, 34.79], [-2.97, 9.55, 33.36], [-1.81, 7.61, 30.59], [-0.69, 9.57, 29.16], [-2.96, 9.58, 27.74], [-1.67, 7.68, 24.86], [-0.78, 9.68, 23.37], [-3.18, 9.58, 22.09], [-5.25, 9.54, 36.23], [-7.47, 1.7, 34.79], [-9.74, 1.71, 33.36], [-5.24, 9.57, 30.59], [-7.46, 1.73, 29.16], [-9.73, 1.73, 27.74], [-5.3, 9.56, 25.1], [-7.5, 1.71, 23.73], [-9.72, 1.8, 22.24], [-12.02, 1.69, 36.23], [-10.89, 3.66, 34.79], [0.47, 3.67, 33.36], [-12.0, 1.73, 30.59], [-10.88, 3.69, 29.16], [0.49, 3.7, 27.74], [-12.12, 1.71, 24.98], [-10.85, 3.69, 23.8], [0.64, 3.74, 22.15], [-5.22, 5.62, 36.23], [-4.1, 7.58, 34.79], [-6.37, 7.59, 33.36], [-5.21, 5.65, 30.59], [-4.09, 7.61, 29.16], [-6.36, 7.62, 27.74], [-5.1, 5.64, 25.17], [-4.07, 7.64, 23.74], [-6.29, 7.46, 22.26], [-8.65, 7.58, 36.23], [-7.52, 9.54, 34.79], [-9.79, 9.55, 33.36], [-8.63, 7.61, 30.59], [-7.51, 9.57, 29.16], [-9.78, 9.58, 27.74], [-8.66, 7.71, 25.11], [-7.52, 9.6, 23.62], [-9.65, 9.54, 21.98]], "largest_force_eV_per_A": 0.023}, "run_times": ["structure search with the learned potential PET-MAD and D3 (270 atoms): 641 s on 16 vCPUs (AMD EPYC).", "r²SCAN+rVV10 relaxation of a slab in our DFT code, 7 runs (90 to 270 atoms): 155 to 2,398 s each on 16 vCPUs (Intel Xeon).", "r²SCAN+rVV10 single point of a slab in our DFT code, 3 runs (270 atoms): 642 to 1,157 s each on 60 vCPUs (Intel Xeon).", "r²SCAN+rVV10 single point of a slab in our DFT code, 4 runs (90 to 180 atoms): 334 to 374 s each on 16 vCPUs (Intel Xeon)."]}